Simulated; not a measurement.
{"formula": "BiPS4", "space_group": "Ibca", "property": "an insulator's quasiparticle gap, as photoemission measures it", "method": {"name": "G₀W₀, starting from the crystal as relaxed in r²SCAN+rVV10", "program": "dft", "settings": {"start": "r²SCAN"}, "as_run": ["G₀W₀ from r²SCAN, by the DFT code, on the structure that r²SCAN+rVV10 relaxed in the DFT code, with the screening's full dependence on frequency and without spin–orbit coupling or phonons."], "by_quantity": ["band gap, least direct gap: G₀W₀ from r²SCAN"], "in_general": "One step of many-body perturbation theory corrects a starting functional's band edges for screened exchange and correlation. Excitons, phonons and spin–orbit coupling, which usually lower absorption edges, are left out. Started from r²SCAN it averaged 0.1 eV above 24 simple solids' measured gaps, and started from HSE06 0.3, scattering by 0.2. From r²SCAN, shallow filled d levels left gaps too narrow, by 1.4 eV in CuCl and 0.5 in ZnO, probably partly because our basis is incomplete. The DFT code calculates the quasiparticle levels. Our own scripts extrapolate them in plane waves and k-points, interpolate the corrections onto the crystal's denser bands, and for heavy atoms may estimate spin–orbit coupling from its effect in r²SCAN."}, "notes": ["G₀W₀ from r²SCAN, by the DFT code, on the structure that r²SCAN+rVV10 relaxed in the DFT code, with the screening's full dependence on frequency and without spin–orbit coupling or phonons."], "values": {"band_gap_by_G₀W₀_from_r²SCAN_in_eV": 2.5, "least_direct_gap_by_G₀W₀_from_r²SCAN_in_eV": 2.5, "excess_of_the_least_direct_gap_over_the_band_gap_by_G₀W₀_from_r²SCAN_in_eV": 0}, "structure": {"cell": {"a": 11.058, "b": 10.6, "c": 19.535}, "sites": [["Bi", "8e", 0, 0.25, 0.1059], ["Bi", "8e", 0, 0.25, 0.3624], ["P", "8c", 0.0366, 0, 0.25], ["P", "8d", 0.25, 0.2814, 0], ["S", "16f", 0.0707, 0.0046, 0.6646], ["S", "16f", 0.0958, 0.1108, 0.4964], ["S", "16f", 0.1409, 0.1584, 0.2578], ["S", "16f", 0.2404, 0.1738, 0.0864]], "relaxed_in": "r²SCAN+rVV10", "starting_structure": "a measured one from the Crystallography Open Database"}, "notes_on_the_results": {"notes": ["Band gap by G₀W₀: 2.50 eV, direct, at the zone-boundary point k = (0, 0, 1). Here k is in the reciprocal axes of the conventional cell.", "In r²SCAN without rVV10, G₀W₀'s two edge states lie 1.81 eV apart. With bare exact exchange in place of r²SCAN's exchange and correlation they would lie 7.8 eV apart, so screening takes back 5.3 eV. The quasiparticles' weights Z are 0.75 at the top and 0.79 at the bottom.", "Convergence: 8 k-points, with the screening and the empty bands cut off at 100 eV, give an unconverged 2.38 eV. Extrapolating the mesh, from 4 and 8 points, changes that by 0.00 eV. Extrapolating the basis, by runs with harder PAW files and cutoffs of up to 260 eV on a coarser mesh, and by a remainder that is fitted to higher cutoffs in small cells, changes it by +0.11 eV. The numerical error is about ±0.06 eV, mostly from the basis.", "Spin–orbit coupling narrows r²SCAN's gap by 0.39 eV, and with its effect on each edge G₀W₀ would give about 2.11 eV."], "on_the_method": {"caveats": ["The numerical error is about ±0.06 eV, mostly from the basis."], "uncertainty_of_the_calculation": {"band gap": "0.06 eV"}}}, "run_times": {"this_calculation": ["G₀W₀@r²SCAN quasiparticle energies with their ground state, 4 runs (48 atoms): from 77 s (4 k-points, 2,776 bands, 100 eV screening cutoff) to 8.6 min (1 k-point, 11,107 bands, 260 eV screening cutoff) on 60 vCPUs (AMD EPYC), summing to 16 min.", "G₀W₀@r²SCAN quasiparticle energies with their ground state, 2 runs (48 atoms, 1 k-point): 27 s (2,776 bands, 100 eV screening cutoff) and 45 s (3,005 bands, 105 eV screening cutoff) on 16 vCPUs (AMD EPYC).", "r²SCAN single point (48 atoms, 12 k-points): 49 s on 4 vCPUs (AMD EPYC).", "r²SCAN single point (48 atoms, 32 k-points): 18 s on 16 vCPUs (AMD EPYC).", "r²SCAN single point with band energies, 4 runs (48 atoms, 12 k-points): from 8 s (bands at 2 k-points) to 41 s (bands at 37 k-points) on 16 vCPUs (AMD EPYC), summing to 81 s.", "r²SCAN+SOC single point with band energies (48 atoms, 12 k-points, with a search for the band edges over many further k-points): 1.9 min on 16 vCPUs (Intel Xeon).", "r²SCAN+rVV10 single point with band energies (48 atoms, 12 k-points, bands at 2 k-points): 10 s on 16 vCPUs (AMD EPYC).", "Together these used 17 vCPU-hours."]}}